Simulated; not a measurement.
{"formula": "MgZnSnO4", "space_group": "Imma", "property": "band gap", "method": {"name": "HSE06, without phonons or spin–orbit coupling, but for the values that name the coupling", "program": "dft", "known_error": "In our tests on 31 oxides and halides of Zn, Cd, Ga, In, Ge, Sn or Sb, HSE06's gap was nearly always narrower than the measured one, by 0.55 eV on average."}, "notes": ["The change that spin–orbit coupling makes to the gap is from HSE06 made self-consistent with it.", "Coordinates of k are in the reciprocal axes of the conventional cell."], "structure": {"cell": {"a": 6.007, "b": 6.22, "c": 8.587}, "sites": [["Mg", "4c", 0.25, 0.25, 0.25], ["Zn", "4e", 0, 0.25, 0.6409], ["Sn", "4a", 0, 0, 0], ["O", "8h", 0, 0.0193, 0.2363], ["O", "8i", 0.2337, 0.25, 0.0043]], "relaxed_in": "r²SCAN", "starting_structure": "a calculated one from the Alexandria database"}, "values": {"band_gap_eV": 3.94, "gap_type": "direct", "valence_top_at": "Γ", "conduction_bottom_at": "Γ", "least_direct_gap_eV": 3.94, "band_gap_with_spin_orbit_eV": 3.94, "least_direct_gap_with_spin_orbit_eV": 3.94}, "ground_state": {"method": "r²SCAN", "program": "dft", "energy_above_hull_meV_per_atom": 0, "band_gap_eV": 2.81, "band_gap_with_spin_orbit_eV": 2.81, "magnetic_order": "none"}, "notes_on_the_results": {"notes": ["The valence bands are as high at a point near k = (0, 0.28, 0), to within 0.01 eV."]}, "run_times": {"this_property": ["HSE06 single point with band energies, 2 runs (14 atoms): 7 s (3×3×3 k-mesh, bands at 1 k-point) and 22 s (4×4×4 k-mesh, bands at 2 k-points) on 16 vCPUs.", "HSE06+SOC single point with band energies (14 atoms, 3×3×3 k-mesh, bands at 1 k-point): 66 s on 16 vCPUs (Intel Xeon 6975P-C).", "Together these used 25 vCPU-minutes."]}}